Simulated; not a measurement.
{"formula": "LiCaMgSiN3", "space_group": "C2/m", "property": "band gap under pressure", "method": {"name": "r²SCAN, from cells of slightly less and more volume with the shape and atoms relaxed, at 0 K", "program": "dft", "known_error": "In our tests of r²SCAN on nine mostly stiff crystals without moments, the gap's dE/d ln V was on average 1.0 eV from the measured one and its dE/dP 7 meV per GPa, though a soft crystal's error per GPa can be many times that."}, "notes": ["The remaining notes are on the crystal's structure and ground state.", "The gap in r²SCAN is typically 20 to 30% too narrow, by our tests."], "values": {"gap_slope_with_pressure_meV_per_GPa": 12.1, "gap_slope_with_log_volume_eV": -1.33, "least_direct_gap_slope_with_log_volume_eV": -1.16, "hydrostatic_bulk_modulus_GPa": 110}, "structure": {"cell": {"a": 5.55, "b": 9.82, "c": 5.984, "beta": 97.03}, "sites": [["Li", "4i", 0.1804, 0, 0.41], ["Ca", "4g", 0, 0.1804, 0], ["Mg", "4h", 0, 0.2648, 0.5], ["Si", "4i", 0.37, 0, 0.8216], ["N", "4i", 0.3081, 0, 0.1102], ["N", "8j", 0.2464, 0.3549, 0.3103]], "relaxed_in": "r²SCAN", "starting_structure": "a calculated one from the Materials Project"}, "ground_state": {"method": "r²SCAN", "program": "dft", "energy_above_hull_meV_per_atom": 3, "band_gap_eV": 3.46, "magnetic_order": "none"}, "notes_on_the_results": {"notes": ["With 2% less and more volume (steps of 0.02 in ln V), and the shape and atoms relaxed, the pressure changes by +2.27 and −2.12 GPa, which is a bulk modulus of 110 GPa. Each 1% of volume changes a by 0.30%, b by 0.40% and c by 0.29%, and the angles too.", "The r²SCAN gap changes by +26 meV when squeezed and by −27 meV when stretched, so dE/d ln V is −1.33 eV and dE/dP is 12.1 meV per GPa.", "The least direct gap changes by +22 meV when squeezed and by −24 meV when stretched, so its dE/d ln V is −1.16 eV and its dE/dP is 10.5 meV per GPa."]}, "run_times": {"this_property": ["r²SCAN relaxation in a fixed cell, 7 runs (14 atoms, 240 k-points): from 9 s (2 steps) to 20 s (5 steps) on 16 vCPUs (AMD EPYC), summing to 1.7 min.", "r²SCAN single point with band energies, 3 runs (14 atoms, 60 k-points, bands at 66 k-points): 16 to 18 s each on 4 vCPUs (AMD EPYC), summing to 52 s.", "Together these used 30 vCPU-minutes."]}}